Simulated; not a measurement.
{"formula": "Na2MnSi2O6", "space_group": "Pnnm", "property": "refractive index and optical absorption", "method": {"name": "r²SCAN+U by independent particles, moved to HSE06's gap, without excitons, local fields, phonons or spin–orbit coupling", "program": "dft", "known_error": "We have no test on magnets, and in our tests on 54 other crystals with direct gaps over 1.2 eV, it missed the refractive index measured below the gap by 3% on average."}, "notes": ["In a magnet one shift for all transitions is crude, and those within an ion's own shell, which colour many such crystals, are missing.", "The onsets share the error of HSE06's gap. In our tests on eight chalcogenides of divalent manganese, HSE06 missed the measured gap by 0.3 eV on average, and was about 1 eV too narrow in the one oxide.", "The remaining notes are on the crystal's structure and ground state.", "In our tests on oxides of divalent Mn or Ni, the gap in r²SCAN with a U was mostly too narrow, by up to 1.8 eV.", "r²SCAN+U can choose the wrong magnetic order, or give one to a crystal that really has none."], "structure": {"cell": {"a": 7.364, "b": 10.315, "c": 10.298}, "sites": [["Na", "2a", 0, 0, 0], ["Na", "2c", 0, 0.5, 0], ["Na", "8h", 0.0217, 0.2376, 0.2647], ["Mn", "2b", 0, 0, 0.5], ["Mn", "4g", 0.2336, 0.7356, 0], ["Si", "4g", 0.2471, 0.218, 0], ["Si", "8h", 0.2197, 0.5044, 0.2722], ["O", "4f", 0, 0.5, 0.2562], ["O", "4g", 0.0577, 0.2949, 0], ["O", "4g", 0.4423, 0.2872, 0], ["O", "8h", 0.2047, 0.0578, 0.3641], ["O", "8h", 0.2131, 0.8692, 0.1663], ["O", "8h", 0.232, 0.1214, 0.126]], "relaxed_in": "r²SCAN+U (U = 1.7 eV on Mn)", "starting_structure": "a calculated one from the Materials Project"}, "values": {"refractive_index_at_long_wavelengths": 1.62, "electronic_permittivity": 2.62, "refractive_index_at_589_nm": 1.63, "refractive_index_at_589_nm_by_polarisation": {"along a": 1.64, "along b": 1.64, "along c": 1.63}, "birefringence_at_long_wavelengths": 0.005, "birefringence_at_589_nm": 0.006, "abbe_number": 57, "onset_of_direct_absorption_at_1_per_μm_eV": 5.07, "onset_above_band_gap_eV": 1.41, "onset_of_direct_absorption_at_10_per_μm_eV": 6.93, "direct_absorption_at_589_nm_per_μm": 0, "efficiency_of_an_ideal_solar_cell_0.5_μm_thick_by_direct_absorption_percent": 0.0}, "ground_state": {"method": "r²SCAN+U", "program": "dft", "energy_above_hull_meV_per_atom": 14, "magnetic_order": "antiferromagnetic"}, "notes_on_the_results": {"notes": ["Every transition is moved up by 1.01 eV, which makes the least direct gap 3.66 eV, as in HSE06. That is also its band gap.", "The transition across r²SCAN+U's least direct gap, at Γ, is forbidden or nearly so: its Kane energy 2|p|²/m is under 0.01 eV. No transition at that point up to 3.0 eV higher has a mean Kane energy of 1 eV.", "Direct absorption that is under 1 per μm, but can still matter in a thick piece, begins at the least direct gap of 3.66 eV.", "Some polarisation reaches 1 per μm at 5.06 eV, and at 5.90 eV all of them do, a spread of 0.84 eV. By axis, it is first reached at 5.06 eV along a, 5.06 eV along b and 5.90 eV along c. In between, the strongest absorption falls back to 0.84 per μm, at 5.20 eV."]}, "run_times": {"this_property": ["HSE06 single point with band energies (66 atoms, 12 k-points, bands at 6 k-points, spin-polarised): 2.7 min on 32 vCPUs (Intel Xeon).", "r²SCAN+U single point with independent-particle optics (66 atoms, 54 k-points, 438 bands, k·p interpolation between the k-points, spin-polarised): 8.2 min on 16 vCPUs (Intel Xeon).", "r²SCAN+U single point with independent-particle optics (66 atoms, 54 k-points, 1 k-point for the optics, 127 empty bands, spin-polarised): 4.0 min on 16 vCPUs (Intel Xeon).", "Together these used 4.7 vCPU-hours."]}}